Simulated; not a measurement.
{"formula": "Bi12TiO20", "space_group": "I23", "property": "point defect", "of": {"defect": "O vacancy", "site": ["O", "8c", 0.3967, 0.3967, 0.3967]}, "method": {"name": "r²SCAN supercell at one k-point, searched from several starting structures in PBEsol, corrected for its size, and set against HSE06's band edges", "program": "VASP 6.6.1, with our DFT code for the band edges and the permittivity, and pydefect 0.10.1 for the correction", "known_error": "Seven anion vacancies' levels were 0.6 eV from measured ones on average; formation energies were 0.5 eV off for Schottky and Frenkel pairs, nearly all in halides, and a like calculation of neutral oxygen vacancies was 0.8 eV off."}, "notes": ["The remaining notes are on the crystal's structure and ground state.", "With spin–orbit coupling a gap in r²SCAN is usually too narrow, so it needn't be nearer the real one than the gap without."], "caution": "Some of these results are doubtful; see the notes after them.", "values": {"host_band_gap_eV": 3.53, "stable_charges": [2, 0], "further_charges_may_be_stable": true, "transition_levels": [{"charges": "+2/0", "above_valence_band_eV": 3.15, "below_conduction_band_eV": 0.38}], "formation_energy_with_fermi_level_at_valence_band_top_eV": {"+2": -3.28, "0": 3.02}, "formation_energy_with_fermi_level_in_mid_gap_eV": 0.25, "growth_for_these_energies": {"favours_the_defect": "most", "chemical_potentials_from_elements_at_0_K_eV": {"O": -2.16}, "in_equilibrium_with": ["elemental Bi", "solid Bi₄Ti₃O₁₂ from the Materials Project"]}, "opposite_growth": {"chemical_potentials_from_elements_at_0_K_eV": {"O": -1.1}, "in_equilibrium_with": ["O₂ gas at 1000 K and 1 bar"], "adds_to_formation_energy_eV": 1.06}}, "structure": {"cell": {"a": 10.216}, "sites": [["Bi", "24f", 0.0159, 0.1769, 0.3189], ["Ti", "2a", 0, 0, 0], ["O", "8c", 0.1932, 0.1932, 0.1932], ["O", "8c", 0.3967, 0.3967, 0.3967], ["O", "24f", 0.0125, 0.3667, 0.7479]], "relaxed_in": "r²SCAN", "starting_structure": "a calculated one from the Materials Project"}, "ground_state": {"method": "r²SCAN", "program": "our DFT code", "energy_above_hull_meV_per_atom": 0, "magnetic_order": "none"}, "notes_on_the_results": {"notes": ["Charges from +2 to 0 were calculated, in a supercell of 66 atoms whose images lie 10.2 Å apart. There, at one mean-value k-point, away from Γ, VASP relaxed eight defect structures with PBEsol, and then, with r²SCAN, the best at each charge that the defect held. A relaxation stops, often at its first step in the second functional, once it is predicted to gain under 4 meV more in the first or 8 meV in the second, and that gain is counted. One that runs out of steps may have up to 50 meV left. The size correction (after Kumagai and Oba) uses a static permittivity of 42. Of three sites it is on the one that is lowest at a charge of +2, by 0.13 and 0.33 eV in PBEsol. Its other charges were started only there, and on another site its levels may differ.", "Aligned by the mean electrostatic potential, HSE06's valence-band top lies 0.49 eV below r²SCAN's, and its conduction-band bottom 0.21 eV above r²SCAN's, whose gap is 2.83 eV with the supercell's settings. These values leave out spin–orbit coupling, which narrows the ground state's gap by 0.29 eV. Unless it is said below, a deep level stays put while those edges move, so its depth changes by that edge's shift.", "The level (+2/0) takes more than one electron at once (negative U), and there the charge +1 lies 0.30 eV higher with its electron self-trapped (and its self-interaction taken out).", "At a charge of +2, one O atom nearby moves 2.7 Å, into the empty site (so that the vacancy is then on that atom's site), and then has 1 Ti at 1.81 Å. At a charge of 0, its nearest Ti (at first 1.83 Å away) moves by under 0.05 Å on average.", "No run was made at a negative charge, since the search stops where PBEsol shows no level of the defect's own for more electrons, so such a state isn't ruled out.", "These further numbers aren't settled. The distortion that traps the electron costs 0.70 eV, so that its light would peak at 2.75 eV.", "A separate search, for the crystal's neutral vacancies, which our DFT code relaxed from a learned potential's guesses, found this defect lower, with a formation energy at the valence-band top of 1.11 eV at a charge of 0, though perhaps on another site. So a stable charge or a level may be missing or wrong here.", "With the Fermi level at the valence-band top, the formation energy is 0.17 eV at a charge of +1. By these runs that charge is never stable.", "O₂ is taken as no richer than at 1000 K and 1 bar, and all else is at 0 K. With the Fermi level less than 1.64 eV above the valence-band top its energy is below zero, so it would form until it had pushed the Fermi level back.", "At a charge of +2 the vacancy has moved from the site that is named to a neighbouring one, which may be of another kind. Only the nearest neighbours are listed, so longer bonds may be left out. In such a compound of Bi and Ti, HSE06's gap may be too wide as well as too narrow, and the levels' depths err with it. The edges' error also passes into the formation energies of charged states, and of those with a shallow or localised carrier.", "The remaining notes are on the crystal's structure and ground state.", "The ground state's band edges weren't searched for again with spin–orbit coupling, so its gap with that may be too wide.", "Without spin–orbit coupling, a wide gap in r²SCAN of an oxide of Bi is typically within about 10% of the measured edge of absorption."]}, "run_times": {"this_property": ["Our DFT code, r²SCAN single point (33 atoms, 5×5×5 k-mesh): 18 s on 16 vCPUs (AMD EPYC).", "Our DFT code, HSE06 single point with band energies (33 atoms, 3×3×3 k-mesh, bands at 2 k-points): 2.4 min on 16 vCPUs (AMD EPYC).", "Our DFT code, r²SCAN single point with band energies (33 atoms, 32 k-points, bands at 4 k-points): 29 s on 4 vCPUs (AMD EPYC).", "Our DFT code, r²SCAN DFPT Γ-point phonons, permittivity and Born charges with their ground state (33 atoms, 3×3×3 k-mesh, further k-points of its own for the field's response): 3.2 min on 16 vCPUs (AMD EPYC).", "pydefect, finite-size charge corrections, 11 runs: 2 to 5 s each on 4 vCPUs, summing to 29 s.", "Its runs, timed or not, include those on the perfect crystal, and any on an element, but not those behind its hull of competing phases."]}}